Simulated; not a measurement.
{"formula": "MgBe2S3", "space_group": "Cc", "property": "point defect", "of": {"defect": "Be vacancy", "site": ["Be", "4a", 0.4956, 0.243, 0.9931]}, "method": {"name": "r²SCAN supercell at one k-point, searched from several starting structures in PBEsol, corrected for its size, and set against HSE06's band edges", "program": "VASP 6.6.1, with our DFT code for the band edges and the permittivity, and pydefect 0.10.1 for the correction", "known_error": "This sort of defect wasn't checked systematically, but donors' levels deeper than 0.1 eV were 0.4 eV from measured ones on average, and anion vacancies' 0.6 eV; formation energies were 0.5 eV off for Schottky and Frenkel pairs, nearly all in halides, and a like calculation of neutral oxygen vacancies was 0.8 eV off."}, "notes": ["Only the nearest neighbours are listed, so longer bonds may be left out.", "The remaining notes are on the crystal's structure and ground state.", "The gap in r²SCAN is typically 20 to 30% too narrow, by our tests."], "caution": "Some of these results are doubtful; see the notes after them.", "structure": {"cell": {"a": 6.264, "b": 10.977, "c": 6.203, "beta": 108.31}, "sites": [["Mg", "4a", 0, 0.0883, 0], ["Be", "4a", 0.0028, 0.4168, 0.994], ["Be", "4a", 0.4956, 0.243, 0.9931], ["S", "4a", 0.3538, 0.3978, 0.0944], ["S", "4a", 0.3583, 0.2302, 0.627], ["S", "4a", 0.4072, 0.0803, 0.1303]], "relaxed_in": "r²SCAN", "starting_structure": "a calculated one from the Alexandria database"}, "values": {"stable_charges": null, "transition_levels": null, "formation_energy_with_fermi_level_at_valence_band_top_eV": null, "formation_energy_with_fermi_level_in_mid_gap_eV": null}, "ground_state": {"method": "r²SCAN", "program": "our DFT code", "energy_above_hull_meV_per_atom": 66, "magnetic_order": "none"}, "notes_on_the_results": {"notes": ["Charges from +4 to −2 were calculated, in a supercell of 48 atoms whose images lie 9.5 Å apart. There, at one mean-value k-point, away from Γ, VASP relaxed 52 defect structures with PBEsol, and then, with r²SCAN, the best at each charge that the defect held. A relaxation stops, often at its first step in the second functional, once it is predicted to gain under 4 meV more in the first or 8 meV in the second, and that gain is counted. One that runs out of steps may have up to 50 meV left. The size correction (after Kumagai and Oba) uses a static permittivity of 7.2 to 7.5 by axis. Of two sites it is on the one that is lowest at a charge of −2, by 0.21 eV in PBEsol. Its other charges were started only there, and on another site its levels may differ.", "The band edges are HSE06's, by our DFT code, 4.1 eV apart. Aligned by the mean electrostatic potential, HSE06's valence-band top lies 0.44 eV below r²SCAN's, and its conduction-band bottom 0.06 eV above r²SCAN's, whose gap is 3.61 eV with the supercell's settings. Unless it is said below, a deep level stays put while those edges move, so its depth changes by that edge's shift.", "The defect's levels aren't settled, since at a charge of +4 the whole cell rearranged. Started from the same rearrangement, the perfect supercell gains nothing that matters in PBEsol, so the rearrangement is the defect's own, and reaches too far for this cell.", "The study goes on without counting those runs of the defect, so none of the numbers below is settled. As the Fermi level rises through the gap, the defect's charge goes from +2 to 0, then −1, then −2. (+2/0) isn't settled: at a charge of +1, no state was found that holds its electron, but with a calculated band mass of 0.4 free-electron masses that would be bound too tightly for a hydrogen-like model. Whatever that state's energy, the charges +2 and 0 cross 0.56 eV above the valence-band top and 3.55 eV below the conduction-band bottom. The charge of 0 may not be stable at all, since the state at a charge of +1 may lie lower. (0/−1) isn't settled: it comes out 1.39 eV above the valence-band top and 2.73 eV below the conduction-band bottom, but would move towards the trapped hole's level by as much as that one is too deep. The crossing (0/−2) doesn't depend on that, and lies 1.71 eV above the valence-band top. (−1/−2) lies 2.03 eV above the valence-band top and 2.09 eV below the conduction-band bottom: its hole traps itself on a single S (one with 2 Be and 1 Mg neighbours). That comes from the closed shell's own orbital, counted from the band edge, which avoids the self-interaction that spreads such a carrier. This level moves with that edge, so HSE06's shift is no part of its depth.", "At a charge of −2, its 4 nearest S (at first 2.10 to 2.18 Å away) move by up to 0.2 Å outwards. At a charge of 0, one Mg atom nearby moves 1.9 Å towards the site, and then has 6 S at 2.51 to 2.70 Å and 2 Be at 2.69 Å, and two S have formed a bond of 2.11 Å. At a charge of +2, one S atom nearby moves 1.2 Å, and then has 1 S at 2.11 Å and 2 Mg at 2.51 to 2.56 Å, while one other S atom moves 1.1 Å, and 4 atoms have between them formed 2 S–S bonds of 2.12 Å. At a charge of −1 the defect has the trapped hole. 63% of its orbital is on one S, with 9% on another S nearby. The first S's 2 bonds to Be, of 2.05 Å, lengthen by 0.10 Å, and its bond to Mg, of 2.36 Å, lengthens by 0.07 Å.", "Formation energy, not settled: 1.39 eV with the Fermi level in mid-gap (0.97 eV at the valence-band top and −2.72 eV at the conduction-band bottom), under the conditions of growth that favour the defect most, with a chemical potential, counted from the element at 0 K, of −2.44 eV for Be, in equilibrium with elemental S and solid BeS from the Materials Project. Under the conditions that favour it least, it costs 2.44 eV more. Where the energy is below zero, the defect would form until it had moved the Fermi level. These energies put the crystal 66 meV per atom above its competing phases of other formulas, so it is taken as level with them, which narrows the chemical potentials' range or fixes them.", "At a charge of −1 the defect can capture an electron from the conduction-band bottom, which frees 2.09 eV. Its luminescence isn't settled, since its levels aren't, so these numbers are only for information. The atoms then move, by 1.6 amu^½ Å in mass-weighted distance, and give 0.44 eV to phonons, so the emission peaks at 1.65 eV. Of that relaxation, 0.15 eV is the correction for the cell's size, mostly for the ions' polarisation beyond it. The motion and its forces are only those within the cell. By the forces that set off that motion, the phonons' mean energy is 54 meV, and so the Huang–Rhys factor is 8.2. That makes the band 0.36 eV wide at half its height in the cold, and 0.41 eV at 300 K. The two states' parabolas cross 1.6 eV up, which is the classical barrier to capture without light. Any error in HSE06's gap passes into these energies.", "At a charge of +4 at least one starting structure didn't settle, or rearranged the whole cell, and is left out. At a charge of 0 or above, the vacancy's holes can bond the anions around it in many ways. So further starting structures brought those anions together, or moved one towards the empty site. The most promising new structures, if any, were also relaxed in r²SCAN, and count where it finds them clearly lower. A still lower one isn't ruled out.", "These further numbers aren't settled. A state at a charge of +1 isn't counted, since this method can't put a further, loosely held hole on the same footing as the trapped first one. Another state at a charge of +4 isn't counted, since the whole cell rearranged. If they are counted, then by r²SCAN's own states, at +4, +3, +2, +1, 0, −1 and −2, without the trapped one, (+2/+1) lies 0.52 eV above the valence-band top, (+1/0) lies 0.60 eV above the valence-band top and the uncounted state at a charge of +4 misses being stable by 0.43 eV."]}, "run_times": {"this_property": ["Our DFT code, r²SCAN single point (12 atoms, 60 k-points): 6 s on 4 vCPUs (AMD EPYC).", "Our DFT code, HSE06 single point with band energies (12 atoms, 3×3×3 k-mesh, bands at 2 k-points): 29 s on 16 vCPUs (AMD EPYC).", "Our DFT code, r²SCAN single point with band energies (12 atoms, 108 k-points, bands at 4 k-points): 7 s on 16 vCPUs (Intel Xeon).", "Our DFT code, r²SCAN DFPT Γ-point phonons, permittivity and Born charges with their ground state (12 atoms, 60 k-points, further k-points of its own for the field's response): 31 s on 16 vCPUs (Intel Xeon).", "pydefect, finite-size charge corrections, 53 runs: 2 to 3 s each on 4 vCPUs, summing to 1.8 min.", "Its runs, timed or not, include those on the perfect crystal, and any on an element, but not those behind its hull of competing phases."]}}